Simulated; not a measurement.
{"material": "amorphous SiO₂/largely crystalline HfO₂ with an oxide layer of Lu, at 3.6×10¹⁴ cations/cm²", "family": "thinner and thicker dipole layers between amorphous silica and largely crystalline hafnia", "design": {"dopant": "Lu", "codopant": null, "share": 50, "cations": 4}, "added_cations_1e14_per_cm2": {"Lu": 3.63}, "method": "Learned potentials made this structure. NEP89 quenched the two films, and PET-MAD relaxed them, and then, with every mass set to 25 u, melted the middle of the stack at 5000 K, held it at 3200 K for 4.5 ps, cooled it to 1400 K in 9 ps and then to 100 K, and relaxed it. r²SCAN at 500 eV (PAW, Γ point, dipole correction) then relaxed it for up to 12 steps, towards 0.12 eV/Å. Atoms tagged 0 stayed where the potentials put them, and those tagged 2 moved as one body. The undoped stacks' and crystalline oxides' values were calculated beforehand in the DFT code, with the same PAW files. A threshold shift is the vacuum step of a blank, which is the same stack with a layer of HfO₂, less this stack's. The blank's layer has as many cations as this one. What HSE06 adds to the blank is taken from a blank with eight. No cell was tested for whether bonds still join the silica to the hafnia.", "check_against_measurements": "At this dose the method failed its check. With La, Al and Y, mean shifts from the blank were 0.165 V off, where predicting no shift gives 0.166, though the three came out in the measured order. From the stack with no layer, which wasn't the check's zero, they were 0.05 V off. The measured values were interpolated or scaled from other doses, and the other elements and quantities are unchecked at this one. No measured shift was compared for Lu.", "limits": "There is no silicon channel, gate metal or fixed charge, and the layer was put at the interface by hand. The potentials have no explicit long-range electrostatics. PET-MAD's energies favour large dipoles more than r²SCAN's do, so it probably exaggerates differences between layers. The slab's free faces can set its gap. The melt's height is fixed by an assumed volume for each oxide, which the added thickness mostly repeats.", "note": "This is one small glass. Its step scatters from glass to glass by 0.6 to 1.2 V, depending on the layer, so only the mean of many is a prediction. A state's shares are as the DFT code divides it among the atoms, and another division would give other shares.", "zero_of_the_shifts": "The blank only adds HfO₂ to HfO₂, which should shift nothing, yet its vacuum step lies 0.21 ± 0.05 V from that of the stack with no layer, for an unknown cause. So the zero of these shifts is unsure by about that much, and those from the blank were mostly more negative than the measured ones. This layer's mean shift is negative from the blank and positive from the stack with no layer, so the calculation doesn't show which way it moves a threshold.", "threshold_shift_of_all_cells_V": {"mean": -0.047, "standard_error": 0.087, "cells": 128, "mean_from_the_stack_with_no_layer": 0.166}, "r2SCAN": {"vacuum_step_hafnia_less_silica_eV": -0.227, "slab_gap_eV": 4.034, "highest_filled_state_shares": {"Si": 0.0, "O": 0.95, "Hf": 0.05, "Lu": 0.0}, "lowest_empty_state_shares": {"Si": 0.03, "O": 0.45, "Hf": 0.48, "Lu": 0.04}, "threshold_shift_V": -1.214, "largest_force_left_eV_per_angstrom": 0.083, "dopants": {"Lu": {"effective_coordination_number": 4.95, "oxygen_bond_angstrom": 2.213, "share_of_its_oxygens_on_Si": 0.53, "share_of_its_oxygens_on_Hf": 0.68}}, "Si_O_Si_bridges": 41, "oxygens_on_one_Si": 14, "O_O_bonds": 0}, "structure_from_the_learned_potentials": {"cell_angstrom": [10.5, 10.5, 28.0], "elements": "Si Si Si O O Si O Si O O O O O Si O Si O Si O O O Si O O Si O O O O O Si Si Si O Si Si O Si O O O O Si O Si O O O O O Si Si O O O Si Si O O O Si O O Si O O O O O O O O O O Hf O Hf Hf Hf O O Hf O O O O O O Hf Hf O Hf Hf O O Hf Hf O O Hf Hf Hf O O O Hf O Hf O Hf Hf O O O O O Hf O O Hf O O O O O O O O O O Hf O O O O O Hf O O Hf O O O Hf O O Lu O Lu Lu O O O Lu", "tags": "0111111110000101010111011111001000110011111001111100000000010000100101112111222211211221122121221212212121112212111211221111212112112221212222211111111111", "positions_angstrom": [[6.223, 4.49, 6.669], [5.93, 4.197, 9.731], [8.453, 2.596, 10.688], [4.478, 2.73, 12.691], [2.669, 6.807, 16.325], [0.139, 5.706, 11.019], [0.726, 5.124, 9.595], [2.728, 8.291, 15.647], [0.172, 7.322, 10.896], [4.187, 0.811, 6.019], [7.568, 8.087, 6.12], [6.368, 3.982, 8.197], [7.666, 4.291, 5.921], [3.842, 7.874, 11.648], [9.73, 7.758, 7.601], [5.473, 9.489, 14.855], [4.166, 2.169, 8.213], [7.138, 10.368, 12.704], [9.373, 4.705, 7.856], [8.862, 2.308, 12.201], [1.776, 8.636, 14.299], [2.102, 9.699, 13.068], [4.89, 8.663, 6.474], [2.375, 4.012, 17.806], [7.98, 6.14, 12.175], [5.752, 5.763, 9.922], [6.856, 1.33, 13.435], [7.48, 7.248, 11.07], [3.679, 10.112, 8.312], [10.27, 10.38, 7.329], [7.458, 0.097, 9.499], [9.988, 9.17, 8.343], [6.169, 7.696, 6.929], [6.127, 0.39, 8.494], [6.238, 7.286, 10.05], [3.864, 2.452, 11.182], [9.416, 6.224, 5.572], [9.2, 7.764, 6.067], [9.873, 3.168, 10.171], [0.938, 4.968, 12.239], [2.673, 7.796, 10.506], [1.11, 9.583, 11.743], [1.234, 8.483, 10.5], [8.571, 9.499, 9.02], [10.389, 3.931, 8.868], [5.139, 8.197, 10.762], [8.242, 1.491, 9.535], [7.037, 3.431, 10.67], [3.837, 6.526, 12.507], [8.55, 10.106, 13.484], [9.216, 4.729, 6.225], [3.746, 9.859, 6.692], [6.428, 7.874, 8.553], [5.076, 3.48, 6.064], [2.205, 9.547, 6.152], [0.645, 10.102, 5.996], [0.906, 2.618, 6.326], [0.977, 9.071, 8.963], [0.717, 1.18, 5.524], [4.512, 3.667, 10.313], [3.995, 2.358, 6.593], [5.842, 6.102, 6.631], [2.51, 2.918, 6.2], [4.596, 0.791, 8.975], [4.312, 1.028, 10.547], [0.59, 2.769, 7.946], [10.373, 3.712, 5.65], [2.143, 0.755, 13.581], [10.183, 8.895, 5.301], [8.658, 6.862, 13.398], [7.071, 10.334, 11.076], [9.089, 5.308, 11.301], [9.735, 4.724, 20.877], [5.998, 9.375, 13.287], [6.202, 1.416, 18.469], [6.143, 5.76, 16.83], [0.986, 0.589, 21.17], [6.235, 8.498, 22.267], [2.731, 3.251, 22.269], [6.235, 9.971, 20.878], [10.13, 2.37, 14.55], [9.25, 2.504, 18.692], [6.234, 1.999, 20.684], [9.878, 1.787, 16.969], [1.17, 1.126, 18.879], [4.483, 1.954, 22.642], [0.985, 1.959, 22.642], [4.375, 0.747, 19.023], [6.249, 3.873, 16.599], [9.734, 3.253, 22.27], [2.736, 9.974, 20.884], [9.768, 6.196, 17.889], [6.232, 3.25, 22.269], [1.0, 6.302, 18.942], [0.985, 7.207, 22.643], [9.738, 8.502, 22.271], [0.643, 0.022, 17.199], [2.735, 2.002, 20.684], [4.506, 6.088, 18.986], [4.484, 0.587, 21.169], [4.482, 5.836, 21.163], [8.117, 9.585, 17.491], [6.238, 7.248, 20.68], [2.343, 1.673, 16.506], [7.98, 1.955, 22.64], [8.552, 1.258, 15.014], [4.872, 2.791, 17.638], [2.941, 2.128, 18.454], [7.986, 7.204, 22.636], [0.984, 5.841, 21.167], [6.342, 6.918, 18.481], [0.981, 4.401, 22.696], [8.0, 5.968, 19.021], [10.036, 4.154, 18.138], [7.385, 3.142, 18.221], [4.483, 4.396, 22.69], [6.403, 3.306, 13.471], [10.442, 5.632, 16.15], [9.741, 2.004, 20.686], [2.735, 8.5, 22.269], [9.546, 10.095, 15.811], [2.16, 9.324, 16.745], [4.298, 8.437, 15.236], [8.036, 0.669, 19.073], [7.983, 4.397, 22.692], [8.6, 7.629, 16.925], [9.737, 9.974, 20.882], [6.485, 8.86, 18.336], [6.871, 9.089, 15.607], [6.234, 4.721, 20.877], [2.719, 5.93, 18.089], [7.563, 3.243, 15.143], [4.486, 7.202, 22.636], [2.733, 7.251, 20.682], [9.745, 7.253, 20.683], [9.988, 9.446, 18.265], [7.983, 5.836, 21.165], [2.112, 3.496, 14.324], [2.731, 4.724, 20.881], [7.984, 0.586, 21.169], [4.487, 9.644, 22.694], [7.983, 9.646, 22.695], [0.987, 9.65, 22.699], [3.424, 1.903, 14.803], [2.33, 2.818, 11.428], [7.193, 0.897, 16.704], [8.726, 8.268, 14.82], [6.855, 5.084, 12.741], [0.607, 3.634, 16.136], [2.96, 4.688, 12.76], [4.753, 0.444, 15.082], [3.534, 9.219, 12.512], [4.986, 3.479, 14.959], [0.488, 2.715, 12.659]]}, "structure_after_r2SCAN": {"cell_angstrom": [10.5, 10.5, 28.0], "elements": "Si Si Si O O Si O Si O O O O O Si O Si O Si O O O Si O O Si O O O O O Si Si Si O Si Si O Si O O O O Si O Si O O O O O Si Si O O O Si Si O O O Si O O Si O O O O O O O O O O Hf O Hf Hf Hf O O Hf O O O O O O Hf Hf O Hf Hf O O Hf Hf O O Hf Hf Hf O O O Hf O Hf O Hf Hf O O O O O Hf O O Hf O O O O O O O O O O Hf O O O O O Hf O O Hf O O O Hf O O Lu O Lu Lu O O O Lu", "tags": "0111111110000101010111011111001000110011111001111100000000010000100101112111222211211221122121221212212121112212111211221111212112112221212222211111111111", "positions_angstrom": [[6.223, 4.49, 6.669], [5.954, 4.221, 9.731], [8.452, 2.564, 10.657], [4.405, 2.817, 12.612], [2.61, 7.022, 16.214], [0.127, 5.774, 10.967], [0.711, 5.155, 9.559], [2.705, 8.505, 15.556], [0.135, 7.387, 10.86], [4.187, 0.811, 6.019], [7.568, 8.087, 6.12], [6.368, 3.982, 8.197], [7.666, 4.291, 5.921], [3.839, 7.995, 11.652], [9.73, 7.758, 7.601], [5.451, 9.676, 14.767], [4.166, 2.169, 8.213], [7.102, 10.498, 12.634], [9.373, 4.705, 7.856], [8.892, 2.219, 12.143], [1.755, 8.813, 14.207], [2.083, 9.869, 12.983], [4.89, 8.663, 6.474], [2.318, 4.284, 17.627], [7.996, 6.242, 12.131], [5.822, 5.783, 9.956], [6.798, 1.473, 13.313], [7.513, 7.368, 11.037], [3.679, 10.112, 8.312], [10.27, 10.38, 7.329], [7.473, 0.129, 9.453], [9.988, 9.17, 8.343], [6.169, 7.696, 6.929], [6.127, 0.39, 8.494], [6.245, 7.327, 10.057], [3.819, 2.518, 11.105], [9.416, 6.224, 5.572], [9.2, 7.764, 6.067], [9.864, 3.2, 10.182], [0.964, 5.079, 12.171], [2.65, 7.826, 10.54], [1.076, 9.683, 11.682], [1.221, 8.534, 10.503], [8.571, 9.499, 9.02], [10.389, 3.931, 8.868], [5.127, 8.244, 10.729], [8.264, 1.526, 9.436], [7.025, 3.403, 10.691], [3.852, 6.686, 12.565], [8.511, 10.223, 13.386], [9.216, 4.729, 6.225], [3.746, 9.859, 6.692], [6.428, 7.874, 8.553], [5.076, 3.48, 6.064], [2.205, 9.547, 6.152], [0.645, 10.102, 5.996], [0.906, 2.618, 6.326], [0.977, 9.071, 8.963], [0.717, 1.18, 5.524], [4.507, 3.724, 10.25], [3.995, 2.358, 6.593], [5.842, 6.102, 6.631], [2.51, 2.918, 6.2], [4.596, 0.791, 8.975], [4.303, 1.078, 10.532], [0.59, 2.769, 7.946], [10.373, 3.712, 5.65], [2.101, 0.93, 13.473], [10.183, 8.895, 5.301], [8.694, 6.946, 13.352], [7.059, 10.424, 11.012], [9.08, 5.365, 11.258], [9.67, 5.041, 20.695], [5.944, 9.52, 13.196], [6.143, 1.678, 18.272], [6.105, 6.026, 16.65], [0.921, 0.906, 20.988], [6.17, 8.815, 22.085], [2.666, 3.568, 22.087], [6.17, 10.288, 20.696], [10.091, 2.658, 14.419], [9.217, 2.735, 18.497], [6.17, 2.316, 20.502], [9.845, 2.029, 16.779], [1.071, 1.444, 18.717], [4.418, 2.272, 22.46], [0.92, 2.276, 22.46], [4.311, 1.051, 18.851], [6.203, 4.143, 16.422], [9.67, 3.57, 22.087], [2.671, 10.291, 20.701], [9.702, 6.451, 17.766], [6.167, 3.567, 22.087], [0.934, 6.554, 18.793], [0.92, 7.524, 22.461], [9.673, 8.819, 22.089], [0.611, 0.269, 17.047], [2.67, 2.319, 20.502], [4.47, 6.378, 18.81], [4.42, 0.905, 20.987], [4.418, 6.153, 20.98], [8.075, 9.853, 17.344], [6.173, 7.565, 20.498], [2.302, 1.868, 16.387], [7.916, 2.272, 22.458], [8.544, 1.478, 14.861], [4.812, 3.045, 17.421], [2.874, 2.413, 18.302], [7.921, 7.522, 22.454], [0.919, 6.158, 20.984], [6.293, 7.218, 18.293], [0.916, 4.719, 22.514], [7.916, 6.236, 18.855], [9.946, 4.416, 17.947], [7.336, 3.386, 18.008], [4.418, 4.713, 22.508], [6.345, 3.446, 13.336], [10.39, 5.952, 16.001], [9.676, 2.321, 20.503], [2.671, 8.817, 22.087], [9.56, 10.323, 15.656], [2.139, 9.555, 16.631], [4.28, 8.628, 15.166], [7.981, 0.961, 18.892], [7.918, 4.714, 22.509], [8.519, 7.877, 16.833], [9.672, 10.291, 20.7], [6.428, 9.171, 18.183], [6.862, 9.304, 15.491], [6.169, 5.038, 20.695], [2.668, 6.189, 17.982], [7.508, 3.445, 14.975], [4.421, 7.52, 22.454], [2.669, 7.568, 20.5], [9.68, 7.57, 20.501], [9.956, 9.71, 18.117], [7.919, 6.153, 20.982], [2.096, 3.671, 14.233], [2.667, 5.041, 20.698], [7.92, 0.903, 20.987], [4.422, 9.962, 22.512], [7.918, 9.963, 22.513], [0.922, 9.967, 22.517], [3.401, 2.09, 14.714], [2.287, 2.892, 11.277], [7.179, 1.135, 16.509], [8.738, 8.422, 14.729], [6.826, 5.223, 12.638], [0.545, 3.934, 15.98], [3.003, 4.815, 12.698], [4.721, 0.63, 14.98], [3.515, 9.391, 12.42], [4.927, 3.708, 14.794], [0.499, 2.82, 12.549]]}, "run_times": ["melt and quench of 2 cells with the learned potential PET-MAD, 64 runs (154 atoms): 1,735 to 4,875 s each on 4 vCPUs (AMD EPYC, Intel Xeon).", "r²SCAN relaxation, 128 runs (154 atoms): 93 to 988 s each on 16 vCPUs (AMD EPYC, Intel Xeon).", "HSE06 single point, 4 runs (154 atoms): 385 to 633 s each on 16 vCPUs (AMD EPYC, Intel Xeon)."]}